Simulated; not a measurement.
{"formula": "NH4Be2(BO3)F2", "space_group": "R3", "property": "electric field gradients and quadrupole couplings", "method": {"name": "r²SCAN+rVV10", "program": "dft", "known_error": "In our tests on 74 crystals, 83 quadrupole couplings of various elements lay typically 10% from the measured ones, and within 25% four times in five, though small ones can be far off."}, "notes": ["The gradients are for atoms at rest. Vzz is the tensor's principal value of largest size. A coupling is the size of eQVzz/h, for the isotope's tabulated quadrupole moment Q (Stone, IAEA, INDC(NDS)-0833, 2021). A site's number counts its element's sites in the structure's order.", "Our tests had no ²H, and no ¹⁴N in a molecule. Where water or a CH₃, NH₃ or NH₄ group turns, a measured coupling is an average, and can be far smaller.", "The remaining notes are on the crystal's structure and ground state.", "The gap in r²SCAN+rVV10 is typically 20 to 30% too narrow, by our tests."], "structure": {"cell": {"a": 4.439, "c": 18.847}, "sites": [["N", "3a", 0, 0, 0], ["H", "3a", 0, 0, 0.0538], ["H", "9b", 0.08, 0.5424, 0.6493], ["Be", "3a", 0, 0, 0.1939], ["Be", "3a", 0, 0, 0.8011], ["B", "3a", 0, 0, 0.4986], ["O", "9b", 0.025, 0.6679, 0.1653], ["F", "3a", 0, 0, 0.2762], ["F", "3a", 0, 0, 0.7213]], "relaxed_in": "r²SCAN+rVV10", "starting_structure": "a calculated one from the Open Quantum Materials Database"}, "values": {"sites": {"N": {"Vzz_1e21_V_per_m2": 1.06, "asymmetry": 0.0, "isotope": "14N", "quadrupole_coupling_size_MHz": 0.525, "highest_NQR_line_MHz": 0.394}, "H1": {"Vzz_1e21_V_per_m2": 3.5, "asymmetry": 0.0, "isotope": "2H", "quadrupole_coupling_size_MHz": 0.242, "highest_NQR_line_MHz": 0.181}, "H2": {"Vzz_1e21_V_per_m2": 2.85, "asymmetry": 0.02, "isotope": "2H", "quadrupole_coupling_size_MHz": 0.197, "highest_NQR_line_MHz": 0.149}, "Be1": {"Vzz_1e21_V_per_m2": 0.0}, "Be2": {"Vzz_1e21_V_per_m2": -0.29, "asymmetry": 0.0, "isotope": "9Be", "quadrupole_coupling_size_MHz": 0.367, "highest_NQR_line_MHz": 0.183}, "B": {"Vzz_1e21_V_per_m2": 2.62, "asymmetry": 0.0, "Vzz_axis": "along c", "isotope": "11B", "quadrupole_coupling_size_MHz": 2.57, "highest_NQR_line_MHz": 1.28}, "O": {"Vzz_1e21_V_per_m2": 5.99, "asymmetry": 0.59, "isotope": "17O", "quadrupole_coupling_size_MHz": 3.71, "highest_NQR_line_MHz": 1.05}, "F1": {"Vzz_1e21_V_per_m2": 4.9, "asymmetry": 0.0}, "F2": {"Vzz_1e21_V_per_m2": 5.41, "asymmetry": 0.0}}}, "ground_state": {"method": "r²SCAN+rVV10", "program": "dft", "energy_above_hull_meV_per_atom": 0, "magnetic_order": "none"}, "notes_on_the_results": {"notes": ["By Löwdin's projections, B's p orbital along the axis of Vzz holds 0.50 electrons, and the two across it 0.62 each on average. These counts move charge from anions to cations, so they compare only between sites with like neighbours, and to about 0.03 electron. In our tests an imbalance of under 0.2 electron followed the gradient poorly.", "At Be1, Vzz is under 0.005 in size, and is counted as zero."]}, "run_times": {"this_property": ["r²SCAN+rVV10 single point with electric field gradients (13 atoms, 392 k-points): 13 s on 4 vCPUs (AMD EPYC).", "r²SCAN+rVV10 single point (13 atoms, 392 k-points): 17 s on 4 vCPUs (AMD EPYC).", "Together these used 2.0 vCPU-minutes."]}}